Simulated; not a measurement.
{"material": "amorphous Al₂SiO₅", "defect": "interstitial O", "method": "These results are calculated by density functional theory, in the hybrid HSE06 unless a key names another functional. The film is modelled by 6 periodic cells, with no surface, which were chosen from 8 for a low energy, a wide gap and few dangling bonds. First the learned potential PET-MAD-S 1.6 quenched them from the melt at about 70 K/ps, with springs to keep hot anions from pairing. r²SCAN then aged each by keeping whichever of over 100 local disturbances lowered it, and r²SCAN+rVV10 relaxed it to zero stress. Plain r²SCAN then relaxed its atoms once more. Each site is a random hollow of a cell. The film only relaxes about the defect, and isn't melted or annealed with it. The search can move the defect by a bond or more, and to another place at each charge. Our plane-wave PAW DFT code relaxed each charge at fixed volume and spin, first in r²SCAN (500 eV) from distorted starts and from the neighbouring charges' structures, and then in HSE06 (450 eV) from the best of those, at the k-point (¼, ¼, ¼), with Γ too for the band edges. Spin–orbit coupling and zero-point motion are left out. Charged cells have Kumagai and Oba's correction, and vertical levels that of Gake et al., both in our own code, with the film's dielectric constants from perturbation theory in r²SCAN, at Γ in one to three of its cells.", "known_error": "In our tests, mostly on vacancies, H and main-group guests in oxides and nitrides, a site's thermodynamic level in HSE06 moved by 0.05 eV in VASP at the same structures (root mean square), by 0.2 in a cell four times as large, and by 0.2 with 60% more starts, which moved a mean of six sites by 0.1. Most hardly moved, and a few by 1 eV or more. Those starts moved HSE06's vertical levels by 0.4 eV, and formation energies in both HSE06 and r²SCAN by 0.2, apart from two sites in Si₃N₄. Where we compared them, HSE06's gaps of such cells lay from about 1.5 eV under measured ones (SiO₂ and AlN) to about 1 over (Nb₂O₅), so whether a level near an edge is in a real film's gap isn't settled.", "check_against_measurements": "In HSE06, eleven vertical levels in amorphous oxides were 0.9 eV from measured absorption, photoemission and detrapping energies (root mean square), which misses our bar of 0.6, though an absorption also has the attraction that these leave out. The error in a change was 1.2 eV, against 2.1 for predicting none. HSE06's thermodynamic levels in two silicate glasses failed against redox potentials in melts: under 80% of pairs were in order, and changes were worse than predicting none. A melt compensates each charge and these cells don't, and the errors follow the defect's charge, by about 1 eV for each unit.", "warnings": ["Some of these results are doubtful; see the notes after them."], "definitions": "A level is the Fermi level at which two relaxed charges are equal in energy, whatever barrier lies between them. A vertical level keeps the atoms of its first charge, and has no attraction between electron and hole. Each method's edges are its own highest filled and lowest empty levels of the same cell with nothing added. They can be tail states, and they and the film's own traps can lie on the miscoordinated atoms that a fast quench leaves. U is the level at which a charge gains an electron less that at which it loses one. It is given only at sites where every carrier is on or beside the defect, so its mean needn't be the difference of the mean levels. A carrier counts as spread if under about half of it lies in a sphere of 15 atoms' volume. So small a cell can't hold a shallow, hydrogen-like state. A state with no unpaired electron is spin-restricted. Each method has its own state of each charge, which is the lowest that it found, except that one with a spread carrier has to be 0.7 eV lower to count, and one with a carrier trapped elsewhere 0.5 eV. Charges that weren't tried can be lower, as the film itself can trap further carriers. A bond is any contact within 0.45 Å of the covalent radii's sum that no third atom bridges at over 80°. Formation energies have the Fermi level at the method's own valence edge, and exchange atoms with O₂ molecules. They leave out what the glass itself gained, where undoing the defect shows a gain. An atom's spin or share is that in its Voronoi cell.", "charges_tried": ["+1", "0", "−1", "−2"], "site": "2 of 6", "place_angstrom": [11.13, 0.0, 2.85], "the_host_cells_atoms_by_number_of_bonds_in_r2scan": {"Al": {"4": 16, "5": 11, "6": 1}, "O": {"2": 30, "3": 38, "4": 2}, "Si": {"4": 13, "5": 1}}, "structure_before_relaxing_made_from_the_r2scan_host": {"lattice_angstrom": [[11.079, -0.088, 0.298], [-0.092, 10.997, 0.283], [0.301, 0.283, 11.0]], "positions_angstrom": {"Al1": [8.32, 9.48, 2.45], "Al2": [10.05, 2.22, 4.57], "Al3": [3.9, 4.94, 5.6], "Al4": [10.62, 6.99, 7.63], "Al5": [1.14, 9.15, 8.44], "Al6": [11.02, 3.93, 8.86], "Al7": [6.73, 7.76, 1.26], "Al8": [3.5, 9.99, 9.4], "Al9": [7.45, 3.25, 11.13], "Al10": [9.58, 10.1, 8.43], "Al11": [2.56, 9.08, 6.22], "Al12": [9.04, 7.84, 9.87], "Al13": [9.25, 2.22, 7.67], "Al14": [9.83, 6.77, 1.88], "Al15": [8.51, 3.86, 2.86], "Al16": [9.54, 1.32, 1.43], "Al17": [9.08, 5.54, 4.96], "Al18": [2.67, 10.23, 3.21], "Al19": [0.98, 4.23, 3.86], "Al20": [1.66, 1.98, 1.41], "Al21": [7.14, 1.62, 5.82], "Al22": [6.53, 9.28, 9.59], "Al23": [8.64, 0.31, 10.36], "Al24": [6.57, 4.61, 5.22], "Al25": [4.54, 7.04, 9.1], "Al26": [0.09, 7.11, 4.33], "Al27": [6.05, 2.32, 2.96], "Al28": [8.04, 5.15, 8.1], "O29": [1.95, 9.27, 10.18], "O30": [0.46, 5.68, 8.0], "O31": [9.19, 2.15, 3.0], "O32": [6.58, 2.79, 4.61], "O33": [3.12, 4.11, 4.31], "O34": [7.68, 5.02, 3.88], "O35": [10.85, 0.31, 4.79], "O36": [7.87, 5.13, 6.3], "O37": [8.77, 2.04, 11.02], "O38": [8.8, 9.84, 4.04], "O39": [9.01, 0.75, 8.56], "O40": [4.33, 9.93, 3.52], "O41": [2.69, 5.3, 6.7], "O42": [7.09, 3.27, 1.89], "O43": [9.29, 3.86, 8.23], "O44": [2.78, 7.23, 0.8], "O45": [4.39, 2.6, 2.6], "O46": [6.68, 2.18, 7.42], "O47": [2.12, 1.47, 8.75], "O48": [9.19, 9.67, 6.52], "O49": [2.08, 0.93, 2.95], "O50": [10.76, 4.17, 10.54], "O51": [5.41, 6.93, 7.6], "O52": [6.47, 0.67, 2.85], "O53": [2.1, 10.29, 4.94], "O54": [2.97, 2.56, 10.99], "O55": [4.42, 0.45, 9.49], "O56": [5.19, 3.97, 6.36], "O57": [4.92, 6.14, 10.51], "O58": [1.19, 8.13, 6.9], "O59": [0.13, 1.49, 0.96], "O60": [1.9, 1.23, 6.1], "O61": [2.02, 9.55, 1.78], "O62": [4.74, 0.02, 0.97], "O63": [0.26, 10.78, 8.01], "O64": [2.81, 6.72, 8.91], "O65": [0.75, 2.51, 4.41], "O66": [9.88, 6.75, 10.98], "O67": [11.14, 8.75, 4.73], "O68": [10.19, 6.49, 6.04], "O69": [4.82, 8.81, 9.49], "O70": [8.16, 4.76, 10.61], "O71": [8.91, 10.67, 1.36], "O72": [9.78, 6.63, 3.64], "O73": [10.52, 8.4, 8.78], "O74": [4.28, 3.05, 8.61], "O75": [5.27, 7.12, 1.75], "O76": [6.09, 2.35, 10.58], "O77": [10.08, 4.07, 4.4], "O78": [3.99, 8.23, 5.79], "O79": [9.46, 4.86, 1.74], "O80": [6.57, 9.38, 2.09], "O81": [3.86, 5.07, 1.9], "O82": [1.8, 3.55, 2.3], "O83": [0.22, 7.73, 1.23], "O84": [6.73, 8.28, 5.76], "O85": [7.4, 9.39, 8.09], "O86": [1.94, 4.03, 8.9], "O87": [8.38, 7.82, 1.85], "O88": [5.28, 6.05, 5.12], "O89": [7.28, 7.98, 10.51], "O90": [6.83, 10.92, 5.97], "O91": [6.76, 10.86, 10.44], "O92": [8.91, 6.65, 8.48], "O93": [9.09, 9.67, 10.1], "O94": [6.51, 4.49, 8.61], "O95": [1.26, 5.91, 4.01], "O96": [2.74, 9.84, 7.84], "O97": [8.93, 1.95, 5.95], "O98": [11.11, 2.34, 7.89], "Si99": [5.34, 7.43, 6.08], "Si100": [1.15, 1.21, 7.51], "Si101": [1.43, 0.9, 4.54], "Si102": [9.64, 5.13, 11.1], "Si103": [5.55, 0.85, 10.54], "Si104": [7.43, 9.55, 6.48], "Si105": [10.03, 9.82, 5.03], "Si106": [1.62, 8.35, 0.8], "Si107": [2.1, 5.53, 8.14], "Si108": [5.66, 3.39, 7.85], "Si109": [2.92, 2.74, 9.41], "Si110": [3.39, 3.83, 2.73], "Si111": [5.46, 10.49, 2.56], "Si112": [4.12, 6.33, 0.95], "O113": [11.13, 0.0, 2.85]}}, "gap_in_hse06_ev": 5.74, "gap_in_r2scan_ev": 4.62, "levels": [{"charges": "+1/0", "above_valence_edge_in_hse06_ev": 1.41, "below_conduction_edge_in_hse06_ev": 4.33, "above_valence_edge_in_r2scan_ev": 0.47}, {"charges": "0/−1", "above_valence_edge_in_hse06_ev": 2.37, "below_conduction_edge_in_hse06_ev": 3.38, "above_valence_edge_in_r2scan_ev": 1.38}, {"charges": "−1/−2", "above_valence_edge_in_hse06_ev": 1.3, "below_conduction_edge_in_hse06_ev": 4.44, "above_valence_edge_in_r2scan_ev": 0.53}, {"charges": "0/−2", "above_valence_edge_in_hse06_ev": 1.83, "below_conduction_edge_in_hse06_ev": 3.91, "above_valence_edge_in_r2scan_ev": 0.96}], "vertical_levels": [{"from_charge": "+1", "to_charge": "0", "above_valence_edge_in_hse06_ev": 4.83, "below_conduction_edge_in_hse06_ev": 0.91}, {"from_charge": "−1", "to_charge": "−2", "above_valence_edge_in_hse06_ev": 4.13, "below_conduction_edge_in_hse06_ev": 1.61}], "u_by_charge_in_hse06_ev": {"0": 0.96, "−1": -1.07}, "states_in_hse06": [{"charge": "+1", "unpaired_electrons": 1, "carriers": "on or beside the defect", "lowest_of_the_charges_tried_at_fermi_levels": "below 1.41 eV", "formation_energy_in_hse06_ev": 0.02, "formation_energy_in_r2scan_ev": 0.76, "correction_included_in_hse06_ev": 0.29, "bonds_of_the_added_O": "O at 1.33, Al at 1.83 Å", "O_atoms_that_moved_over_1.2_angstrom_and_may_have_moved_the_defect": 1, "new_bonds_between_anions": ["O59–O113 at 1.33 Å"], "atoms_with_most_spin": [{"atom": "O59", "spin": 0.56, "from_the_added_atom_angstrom": 1.3, "bonds": "O at 1.33, Al at 1.91 Å"}, {"atom": "O113", "spin": 0.44}], "other_minima": [{"uncorrected_energy_over_this_in_hse06_ev": 0.21, "unpaired_electrons": 1}], "unpaired_electrons_tried_in_either_method": [1, 3], "starts": {"HSE06": 2, "r²SCAN": 25}, "largest_force_ev_per_angstrom": 0.028, "relaxed_positions_of_atoms_that_moved_over_0.15_angstrom": {"Al9": [7.24, 3.43, 10.55], "Al16": [8.22, 1.49, 1.61], "O37": [8.45, 2.11, 10.81], "O40": [4.46, 10.25, 3.63], "O42": [7.25, 3.17, 1.83], "O46": [6.46, 1.98, 7.37], "O52": [6.63, 0.82, 2.52], "O56": [5.24, 4.05, 6.48], "O59": [0.58, 0.6, 0.66], "O61": [2.17, 9.46, 1.88], "O70": [8.15, 4.92, 10.57], "O71": [8.66, 10.87, 1.34], "O76": [5.86, 2.37, 10.64], "O90": [6.89, 10.9, 5.83], "O94": [6.69, 4.12, 8.78], "O113": [11.01, 1.62, 1.31]}}, {"charge": "0", "unpaired_electrons": 0, "carriers": "on or beside the defect", "lowest_of_the_charges_tried_at_fermi_levels": "above 1.41 eV and below 1.83 eV", "formation_energy_in_hse06_ev": 1.43, "formation_energy_in_r2scan_ev": 1.23, "bonds_of_the_added_O": "O at 1.54, Al at 1.80, Al at 1.89 Å", "O_atoms_that_moved_over_1.2_angstrom_and_may_have_moved_the_defect": 1, "new_bonds_between_anions": ["O59–O113 at 1.54 Å"], "other_minima": [{"uncorrected_energy_over_this_in_hse06_ev": 0.92, "unpaired_electrons": 0}], "unpaired_electrons_tried_in_either_method": [0, 2], "starts": {"HSE06": 2, "r²SCAN": 29}, "largest_force_ev_per_angstrom": 0.038, "relaxed_positions_of_atoms_that_moved_over_0.15_angstrom": {"O59": [0.02, 2.17, 0.5], "O113": [11.36, 0.74, 1.5]}}, {"charge": "−1", "unpaired_electrons": 1, "carriers": "on or beside the defect", "formation_energy_in_hse06_ev": 3.8, "formation_energy_in_r2scan_ev": 2.61, "correction_included_in_hse06_ev": 0.15, "bonds_of_the_added_O": "Si at 1.76, Al at 1.91 Å", "O_atoms_that_moved_over_1.2_angstrom_and_may_have_moved_the_defect": 1, "atoms_with_most_spin": [{"atom": "O113", "spin": 0.7}, {"atom": "O67", "spin": 0.23, "from_the_added_atom_angstrom": 2.2, "bonds": "Si at 1.61, Al at 1.73 Å"}], "other_minima": [{"uncorrected_energy_over_this_in_hse06_ev": -0.45, "unpaired_electrons": 1, "carriers": "some trapped elsewhere in the film"}], "unpaired_electrons_tried_in_either_method": [1], "starts": {"HSE06": 2, "r²SCAN": 24}, "largest_force_ev_per_angstrom": 0.025, "relaxed_positions_of_atoms_that_moved_over_0.15_angstrom": {"Al1": [8.43, 9.45, 2.66], "Al22": [6.61, 9.28, 9.43], "O38": [8.35, 9.65, 4.49], "O44": [2.98, 7.38, 0.76], "O48": [9.33, 9.77, 6.52], "O67": [11.11, 8.68, 4.87], "O71": [8.71, 10.72, 1.46], "O75": [5.45, 7.0, 1.73], "O83": [0.36, 7.56, 1.18], "O85": [7.59, 9.38, 7.98], "Si104": [7.59, 9.58, 6.23], "Si105": [9.99, 9.84, 4.86], "O113": [10.35, -1.24, 2.84]}}, {"charge": "−2", "unpaired_electrons": 0, "lowest_of_the_charges_tried_at_fermi_levels": "above 1.83 eV", "formation_energy_in_hse06_ev": 5.1, "formation_energy_in_r2scan_ev": 3.14, "correction_included_in_hse06_ev": 0.72, "bonds_of_the_added_O": "Si at 1.74, Al at 1.77, Al at 1.83 Å", "O_atoms_that_moved_over_1.2_angstrom_and_may_have_moved_the_defect": 1, "other_minima": [{"uncorrected_energy_over_this_in_hse06_ev": 0.32, "unpaired_electrons": 0}], "unpaired_electrons_tried_in_either_method": [0], "starts": {"HSE06": 2, "r²SCAN": 15}, "largest_force_ev_per_angstrom": 0.04, "relaxed_positions_of_atoms_that_moved_over_0.15_angstrom": {"Al1": [8.33, 9.66, 2.59], "Al2": [10.07, 2.25, 4.83], "Al7": [6.86, 7.86, 1.24], "Al9": [7.5, 3.16, 11.01], "Al10": [9.54, 10.0, 8.29], "Al13": [8.83, 2.24, 8.06], "Al15": [8.65, 3.72, 2.85], "Al16": [9.84, 0.86, 1.95], "Al22": [6.62, 9.25, 9.39], "Al23": [8.59, 0.35, 10.17], "O31": [9.31, 2.05, 3.21], "O34": [7.71, 4.87, 3.84], "O35": [10.83, 0.37, 4.93], "O37": [8.57, 2.16, 10.02], "O38": [8.33, 9.52, 4.48], "O39": [8.9, 0.54, 8.31], "O40": [4.17, 9.78, 3.43], "O42": [7.31, 2.97, 1.83], "O43": [9.25, 3.97, 8.14], "O44": [3.06, 7.54, 0.85], "O45": [4.52, 2.83, 2.54], "O46": [6.77, 2.23, 7.53], "O48": [9.36, 9.64, 6.47], "O52": [6.24, 0.59, 3.0], "O61": [1.84, 9.64, 1.78], "O62": [4.74, -0.13, 0.93], "O69": [4.88, 8.8, 9.35], "O70": [8.09, 4.78, 10.74], "O71": [8.49, 11.03, 1.28], "O75": [5.53, 6.95, 1.73], "O76": [6.02, 2.27, 10.72], "O81": [3.67, 5.26, 1.93], "O83": [0.38, 7.55, 1.16], "O85": [7.57, 9.22, 7.93], "O87": [8.52, 8.03, 1.84], "O91": [6.72, 10.82, 10.29], "O97": [8.89, 2.08, 6.11], "O98": [11.02, 2.32, 8.08], "Si104": [7.61, 9.5, 6.19], "Si105": [9.98, 9.87, 4.78], "O113": [10.05, -0.66, 2.83]}}], "notes_on_the_results": {"warnings": ["HSE06 often shares a hole between two O in silica, as at five of our six sites of Al there, where spin resonance finds it on one."]}}